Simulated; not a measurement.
{"formula": "CaBi2ZrO6", "space_group": "R3", "property": "Raman spectrum", "method": {"name": "harmonic modes at Γ, from force constants, Born charges and Raman tensors by perturbation theory in r²SCAN, with Placzek's formula for a powder's areas at 532 nm and 300 K, off resonance", "program": "The DFT code, with our own scripts for the modes, their symmetries and their areas", "known_error": "In our tests on 40 insulators, half of 110 measured Raman lines were met within 1.4%, and nine in ten within 7%; the line of largest area was the one that is measured strongest in 8 of 10 crystals (whose spectra we took from memory), and no efficiency was set against a measured one."}, "notes": ["Strongest means of largest area. Widths aren't calculated, and a narrow line may stand taller.", "Only a few kinds of bond are examined in naming a mode's motion, so it may also stretch others.", "Polar modes are given at their transverse frequencies, with only the Raman area that is scattered within about 15 cm⁻¹ of those. Their longitudinal and oblique waves scatter at other frequencies, and are left out of the lines, the total and the shares.", "The vibrations are calculated without spin–orbit coupling, which can shift them with such heavy atoms.", "Stability away from Γ wasn't calculated.", "The remaining notes are on the crystal's structure and ground state.", "With spin–orbit coupling a gap in r²SCAN is usually too narrow, so it needn't be nearer the real one than the gap without."], "caution": "Some of these results are doubtful; see the notes after them.", "structure": {"cell": {"a": 5.932, "c": 14.879}, "sites": [["Ca", "3a", 0, 0, 0], ["Bi", "3a", 0, 0, 0.2172], ["Bi", "3a", 0, 0, 0.714], ["Zr", "3a", 0, 0, 0.5042], ["O", "9b", 0.0148, 0.4199, 0.7804], ["O", "9b", 0.0271, 0.7503, 0.6087]], "relaxed_in": "r²SCAN", "starting_structure": "a calculated one from the Alexandria database"}, "values": {"lines_allowed_by_symmetry": 18, "strongest_line_cm-1": 75, "strongest_line_percent_of_area": 29, "strongest_line_efficiency_1e-9_per_cm_per_sr": 1000, "total_efficiency_1e-9_per_cm_per_sr": 3500, "lines": [{"frequency_cm-1": 75, "symmetry": "E", "area_percent_of_strongest": 100, "kinetic_energy_and_motion": "Bi 84%"}, {"frequency_cm-1": 107, "symmetry": "A", "area_percent_of_strongest": 1, "kinetic_energy_and_motion": "Bi 85%"}, {"frequency_cm-1": 140, "symmetry": "E", "area_percent_of_strongest": 54, "kinetic_energy_and_motion": "Bi 42%, O 29%, Zr 23%"}, {"frequency_cm-1": 149, "symmetry": "A", "area_percent_of_strongest": 77, "kinetic_energy_and_motion": "O 53%, Bi 24%"}, {"frequency_cm-1": 216, "symmetry": "A", "area_percent_of_strongest": 3, "kinetic_energy_and_motion": "O 68%, Ca 16%"}, {"frequency_cm-1": 235, "symmetry": "E", "area_percent_of_strongest": 5, "kinetic_energy_and_motion": "O 69%, Zr 16%"}, {"frequency_cm-1": 247, "symmetry": "A", "area_percent_of_strongest": 2, "kinetic_energy_and_motion": "O 82%"}, {"frequency_cm-1": 251, "symmetry": "E", "area_percent_of_strongest": 2, "kinetic_energy_and_motion": "Ca 48%, O 37%"}, {"frequency_cm-1": 261, "symmetry": "A", "area_percent_of_strongest": 7, "kinetic_energy_and_motion": "Ca 51%, Zr 19%, O 18%"}, {"frequency_cm-1": 283, "symmetry": "E", "area_percent_of_strongest": 26, "kinetic_energy_and_motion": "O 67%, Ca 18%"}, {"frequency_cm-1": 318, "symmetry": "E", "area_percent_of_strongest": 12, "kinetic_energy_and_motion": "O 93%"}, {"frequency_cm-1": 325, "symmetry": "A", "area_percent_of_strongest": 14, "kinetic_energy_and_motion": "O 68%, Zr 28%"}, {"frequency_cm-1": 380, "symmetry": "E", "area_percent_of_strongest": 5, "kinetic_energy_and_motion": "O 98%"}, {"frequency_cm-1": 445, "symmetry": "E", "area_percent_of_strongest": 4, "kinetic_energy_and_motion": "O 94%; stretches Zr–O"}, {"frequency_cm-1": 455, "symmetry": "A", "area_percent_of_strongest": 3, "kinetic_energy_and_motion": "O 97%"}, {"frequency_cm-1": 484, "symmetry": "E", "area_percent_of_strongest": 16, "kinetic_energy_and_motion": "O 90%; stretches Zr–O"}, {"frequency_cm-1": 526, "symmetry": "A", "area_percent_of_strongest": 9, "kinetic_energy_and_motion": "O 98%"}, {"frequency_cm-1": 647, "symmetry": "A", "area_percent_of_strongest": 3, "kinetic_energy_and_motion": "O 100%; stretches Zr–O"}], "optical_modes_by_where_symmetry_allows_them": {"Raman and infrared": "9A + 9E"}, "mean_electronic_permittivity": 5.07}, "ground_state": {"method": "r²SCAN", "program": "dft", "energy_above_hull_meV_per_atom": 46, "magnetic_order": "none"}, "notes_on_the_results": {"notes": ["The line at 149 cm⁻¹ is 77% as strong as the strongest, so the calculation's error could make them change places.", "For the three strongest lines, the sites with at least 15% of the kinetic energy are: Bi2 (49%) and Bi1 (35%) in the E line at 75 cm⁻¹; O1 (33%), O2 (20%) and Bi2 (20%) in the A line at 149 cm⁻¹; Bi1 (29%), Zr (23%) and O1 (19%) in the E line at 140 cm⁻¹. An element's sites are numbered in the structure's order.", "The remaining notes are on the crystal's structure and ground state.", "Without spin–orbit coupling, a wide gap in r²SCAN of an oxide of Bi is typically within about 10% of the measured edge of absorption."]}, "run_times": {"this_property": ["r²SCAN DFPT Γ-point phonons, permittivity and Born charges with their ground state (10 atoms, 4×4×4 k-mesh, further k-points of its own for the field's response): 24 s on 16 vCPUs (Intel Xeon).", "r²SCAN DFPT Raman tensors and χ⁽²⁾ with their ground state (10 atoms, 3×3×3 k-mesh, 5×5×5 k-mesh for the density and further k-points of its own for the field's response): 23 s on 16 vCPUs (AMD EPYC).", "Together these used 13 vCPU-minutes."]}}